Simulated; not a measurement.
{"material": "amorphous Si₀.₇Nb₀.₃O₁.₈₄N₀.₂ on 4H-SiC", "family": "amorphous insulators on GaN and silicon carbide", "design": {"channel": "4H-SiC", "host": "Si", "guest": "Nb", "share": 0.3, "nitrogen": 0.1}, "what": "one periodic stack of amorphous Si₀.₇Nb₀.₃O₁.₈₄N₀.₂ and 4H-SiC(0001), with two interfaces", "formula": "Nb10C120H24N8O73Si144", "method": "Quenched from the melt with the learned potential PET-MAD, and partly relaxed in r²SCAN with the channel's inner planes held. The barriers use this stack's line-up, HSE06 edges for the channel, and dielectric-dependent PBE0 edges for the vibrating glass. The channel is two mirrored halves, whose backs are capped with hydrogen and face each other across a gap.", "check_against_measurements": {"summary": "Barriers for holes were compared with 18 photoemission values from three groups, mostly of simple oxides on GaN. A change of insulator within one group's values was 0.63 eV off, against 1.03 eV for predicting no change, but among the metal oxides alone it was hardly better than predicting no change. Barriers for electrons failed the same check (1.6 eV off, no better than no change), and oxynitrides, the interface's own dipole and the other properties are unchecked.", "properties": {"barrier for holes": {"bar": "missed, with an error in a change of 0.63 eV, where 0.5 was allowed and predicting no change gives 1.03", "least_change_taken_as_resolved": "0.65 eV"}}, "failed": {"barrier for electrons": "an error in a change of 1.63 eV, against a bar of 0.50 and 1.60 for predicting no change"}}, "known_limit": "Against 12 measured cases on GaN and SiC, ten of this method's conduction edges were within about 0.8 eV, as often high as low. MgO's was about 3 eV too low, and that of an oxide of Al and Ti 1.5 eV too high. So a change in the barrier for electrons between insulators was no better than predicting none.", "caveats": ["By our own rule, a cell is partly crystallised if its cations' strongest Bragg peak is over half a perfect crystal's. Glassy ones have 0.15 to 0.4 of it, and some lie between.", "The hybrid's gaps of these glasses can miss those of real films by about 2 eV either way. Silica's is 9.9 eV against a measured 8.9 (Afanas'ev and Stesmans, 2000), and MgO's barriers on GaN are 2.3 eV for holes and 0.1 for electrons, against a measured 1.2 and 2.8 (Supardan and colleagues, 2019)."], "against_photoemission": "This very pair wasn't compared. In the check's SiO₂ on 4H-SiC, the insulator's conduction edge over the channel's valence edge is 0.13 eV above one group's measured value, and the barrier for holes is 0.88 eV above one group's measured value. Nitrogen moves the valence edge, and this design may miss by another amount.", "quench_ps": 13.8, "partly_crystallised": false, "strongest_bragg_peak_of_the_cations": 0.313, "barriers_ev": {"electrons": 0.494, "holes": 2.289}, "r2scan_gap_at_one_k_point_ev": 0.963, "largest_force_left_ev_angstrom": 0.058, "structure_from_learned_potential": {"lattice_angstrom": [[9.228, 5.328, 0.0], [-9.228, 5.328, 0.0], [0.0, 0.0, 46.289]], "sites_fractional": [["Si", 0.0023, 0.5001, 0.5947], ["Si", 0.167, 0.8358, 0.5898], ["Si", 0.9985, 0.9971, 0.5887], ["Si", 0.1701, 0.3396, 0.5883], ["Si", 0.3353, 0.6669, 0.5917], ["Si", 0.3292, 0.1745, 0.5924], ["Si", 0.5032, 0.5043, 0.589], ["Si", 0.6663, 0.8375, 0.5926], ["Si", 0.4959, 0.0023, 0.5909], ["Si", 0.6603, 0.3268, 0.5965], ["Si", 0.837, 0.6701, 0.5922], ["Si", 0.8389, 0.1661, 0.5919], ["C", 0.1675, 0.6665, 0.5795], ["C", 0.3315, 0.0063, 0.5781], ["C", 0.1638, 0.1685, 0.5774], ["C", 0.3366, 0.5049, 0.5757], ["C", 0.4988, 0.8352, 0.5789], ["C", 0.5007, 0.334, 0.5789], ["C", 0.6714, 0.6724, 0.5788], ["C", 0.8321, 0.999, 0.5776], ["C", 0.6686, 0.1669, 0.58], ["C", 0.8316, 0.4974, 0.5818], ["C", 1.0, 0.8315, 0.576], ["C", 0.0002, 0.3365, 0.5783], ["Si", 0.1664, 0.6658, 0.5379], ["Si", 0.3329, 0.0017, 0.5374], ["Si", 0.1666, 0.1669, 0.5369], ["Si", 0.3339, 0.5012, 0.5363], ["Si", 0.4998, 0.8334, 0.5377], ["Si", 0.5005, 0.3328, 0.5379], ["Si", 0.6681, 0.6683, 0.5376], ["Si", 0.8324, 0.9995, 0.5372], ["Si", 0.6672, 0.1673, 0.5384], ["Si", 0.8327, 0.4989, 0.539], ["Si", 0.9996, 0.8325, 0.5365], ["Si", 0.9994, 0.3342, 0.5375], ["C", 0.1667, 0.5, 0.5241], ["C", 0.3333, 0.8333, 0.5241], ["C", 0.1667, 1.0, 0.5241], ["C", 0.3333, 0.3333, 0.5241], ["C", 0.5, 0.6667, 0.5241], ["C", 0.5, 0.1667, 0.5241], ["C", 0.6667, 0.5, 0.5241], ["C", 0.8333, 0.8333, 0.5241], ["C", 0.6667, 1.0, 0.5241], ["C", 0.8333, 0.3333, 0.5241], ["C", 0.0, 0.6667, 0.5241], ["C", 0.0, 0.1667, 0.5241], ["Si", 0.1667, 0.5, 0.4832], ["Si", 0.3333, 0.8333, 0.4832], ["Si", 0.1667, 1.0, 0.4832], ["Si", 0.3333, 0.3333, 0.4832], ["Si", 0.5, 0.6667, 0.4832], ["Si", 0.5, 0.1667, 0.4832], ["Si", 0.6667, 0.5, 0.4832], ["Si", 0.8333, 0.8333, 0.4832], ["Si", 0.6667, 1.0, 0.4832], ["Si", 0.8333, 0.3333, 0.4832], ["Si", 0.0, 0.6667, 0.4832], ["Si", 0.0, 0.1667, 0.4832], ["C", 0.1667, 0.6667, 0.4696], ["C", 0.3333, 0.0, 0.4696], ["C", 0.1667, 0.1667, 0.4696], ["C", 0.3333, 0.5, 0.4696], ["C", 0.5, 0.8333, 0.4696], ["C", 0.5, 0.3333, 0.4696], ["C", 0.6667, 0.6667, 0.4696], ["C", 0.8333, 0.0, 0.4696], ["C", 0.6667, 0.1667, 0.4696], ["C", 0.8333, 0.5, 0.4696], ["C", 0.0, 0.8333, 0.4696], ["C", 0.0, 0.3333, 0.4696], ["Si", 0.1667, 0.6667, 0.4288], ["Si", 0.3333, 0.0, 0.4288], ["Si", 0.1667, 0.1667, 0.4288], ["Si", 0.3333, 0.5, 0.4288], ["Si", 0.5, 0.8333, 0.4288], ["Si", 0.5, 0.3333, 0.4288], ["Si", 0.6667, 0.6667, 0.4288], ["Si", 0.8333, 0.0, 0.4288], ["Si", 0.6667, 0.1667, 0.4288], ["Si", 0.8333, 0.5, 0.4288], ["Si", 0.0, 0.8333, 0.4288], ["Si", 0.0, 0.3333, 0.4288], ["C", 1.0, 0.5, 0.4154], ["C", 0.1667, 0.8333, 0.4154], ["C", 0.0, 0.0, 0.4154], ["C", 0.1667, 0.3333, 0.4154], ["C", 0.3333, 0.6667, 0.4154], ["C", 0.3333, 0.1667, 0.4154], ["C", 0.5, 0.5, 0.4154], ["C", 0.6667, 0.8333, 0.4154], ["C", 0.5, 1.0, 0.4154], ["C", 0.6667, 0.3333, 0.4154], ["C", 0.8333, 0.6667, 0.4154], ["C", 0.8333, 0.1667, 0.4154], ["Si", 1.0, 0.5, 0.3744], ["Si", 0.1667, 0.8333, 0.3744], ["Si", 0.0, 0.0, 0.3744], ["Si", 0.1667, 0.3333, 0.3744], ["Si", 0.3333, 0.6667, 0.3744], ["Si", 0.3333, 0.1667, 0.3744], ["Si", 0.5, 0.5, 0.3744], ["Si", 0.6667, 0.8333, 0.3744], ["Si", 0.5, 1.0, 0.3744], ["Si", 0.6667, 0.3333, 0.3744], ["Si", 0.8333, 0.6667, 0.3744], ["Si", 0.8333, 0.1667, 0.3744], ["C", 0.1667, 0.6667, 0.3608], ["C", 0.3333, 0.0, 0.3608], ["C", 0.1667, 0.1667, 0.3608], ["C", 0.3333, 0.5, 0.3608], ["C", 0.5, 0.8333, 0.3608], ["C", 0.5, 0.3333, 0.3608], ["C", 0.6667, 0.6667, 0.3608], ["C", 0.8333, 0.0, 0.3608], ["C", 0.6667, 0.1667, 0.3608], ["C", 0.8333, 0.5, 0.3608], ["C", 0.0, 0.8333, 0.3608], ["C", 0.0, 0.3333, 0.3608], ["H", 0.1667, 0.6667, 0.3377], ["H", 0.3333, 0.0, 0.3377], ["H", 0.1667, 0.1667, 0.3377], ["H", 0.3333, 0.5, 0.3377], ["H", 0.5, 0.8333, 0.3377], ["H", 0.5, 0.3333, 0.3377], ["H", 0.6667, 0.6667, 0.3377], ["H", 0.8333, 0.0, 0.3377], ["H", 0.6667, 0.1667, 0.3377], ["H", 0.8333, 0.5, 0.3377], ["H", 0.0, 0.8333, 0.3377], ["H", 0.0, 0.3333, 0.3377], ["Si", 0.0031, 0.5073, 0.9993], ["Si", 0.17, 0.8389, 0.0021], ["Si", 0.0071, 0.004, 0.9989], ["Si", 0.1625, 0.3344, 1.0], ["Si", 0.3308, 0.672, 0.9978], ["Si", 0.3363, 0.1721, 0.0004], ["Si", 0.5061, 0.5105, 0.9964], ["Si", 0.6678, 0.8368, 0.9993], ["Si", 0.5047, 0.009, 0.9994], ["Si", 0.6679, 0.3377, 0.0003], ["Si", 0.8371, 0.6746, 0.0002], ["Si", 0.8317, 0.1727, 0.0002], ["C", 0.168, 0.6709, 0.0139], ["C", 0.3377, 0.0059, 0.0142], ["C", 0.1687, 0.1711, 0.0137], ["C", 0.3341, 0.5045, 0.011], ["C", 0.4997, 0.8373, 0.0118], ["C", 0.5016, 0.3408, 0.0121], ["C", 0.6689, 0.6715, 0.0136], ["C", 0.8379, 0.0053, 0.0117], ["C", 0.6674, 0.1714, 0.015], ["C", 0.8356, 0.5056, 0.0126], ["C", 0.0025, 0.8382, 0.0144], ["C", 0.9992, 0.3387, 0.0136], ["Si", 0.167, 0.667, 0.0545], ["Si", 0.3347, 0.0013, 0.0547], ["Si", 0.1668, 0.1672, 0.0543], ["Si", 0.334, 0.5011, 0.0532], ["Si", 0.4996, 0.8337, 0.0536], ["Si", 0.5001, 0.335, 0.0537], ["Si", 0.6667, 0.6671, 0.0541], ["Si", 0.8344, 0.0008, 0.0536], ["Si", 0.6665, 0.1672, 0.0548], ["Si", 0.8338, 0.5009, 0.054], ["Si", 1.0, 0.8342, 0.0547], ["Si", 0.9996, 0.3343, 0.0543], ["C", 0.1667, 0.5, 0.0679], ["C", 0.3333, 0.8333, 0.0679], ["C", 0.1667, 1.0, 0.0679], ["C", 0.3333, 0.3333, 0.0679], ["C", 0.5, 0.6667, 0.0679], ["C", 0.5, 0.1667, 0.0679], ["C", 0.6667, 0.5, 0.0679], ["C", 0.8333, 0.8333, 0.0679], ["C", 0.6667, 1.0, 0.0679], ["C", 0.8333, 0.3333, 0.0679], ["C", 0.0, 0.6667, 0.0679], ["C", 0.0, 0.1667, 0.0679], ["Si", 0.1667, 0.5, 0.1088], ["Si", 0.3333, 0.8333, 0.1088], ["Si", 0.1667, 1.0, 0.1088], ["Si", 0.3333, 0.3333, 0.1088], ["Si", 0.5, 0.6667, 0.1088], ["Si", 0.5, 0.1667, 0.1088], ["Si", 0.6667, 0.5, 0.1088], ["Si", 0.8333, 0.8333, 0.1088], ["Si", 0.6667, 1.0, 0.1088], ["Si", 0.8333, 0.3333, 0.1088], ["Si", 0.0, 0.6667, 0.1088], ["Si", 0.0, 0.1667, 0.1088], ["C", 0.1667, 0.6667, 0.1224], ["C", 0.3333, 0.0, 0.1224], ["C", 0.1667, 0.1667, 0.1224], ["C", 0.3333, 0.5, 0.1224], ["C", 0.5, 0.8333, 0.1224], ["C", 0.5, 0.3333, 0.1224], ["C", 0.6667, 0.6667, 0.1224], ["C", 0.8333, 0.0, 0.1224], ["C", 0.6667, 0.1667, 0.1224], ["C", 0.8333, 0.5, 0.1224], ["C", 0.0, 0.8333, 0.1224], ["C", 0.0, 0.3333, 0.1224], ["Si", 0.1667, 0.6667, 0.1632], ["Si", 0.3333, 0.0, 0.1632], ["Si", 0.1667, 0.1667, 0.1632], ["Si", 0.3333, 0.5, 0.1632], ["Si", 0.5, 0.8333, 0.1632], ["Si", 0.5, 0.3333, 0.1632], ["Si", 0.6667, 0.6667, 0.1632], ["Si", 0.8333, 0.0, 0.1632], ["Si", 0.6667, 0.1667, 0.1632], ["Si", 0.8333, 0.5, 0.1632], ["Si", 0.0, 0.8333, 0.1632], ["Si", 0.0, 0.3333, 0.1632], ["C", 1.0, 0.5, 0.1767], ["C", 0.1667, 0.8333, 0.1767], ["C", 0.0, 0.0, 0.1767], ["C", 0.1667, 0.3333, 0.1767], ["C", 0.3333, 0.6667, 0.1767], ["C", 0.3333, 0.1667, 0.1767], ["C", 0.5, 0.5, 0.1767], ["C", 0.6667, 0.8333, 0.1767], ["C", 0.5, 1.0, 0.1767], ["C", 0.6667, 0.3333, 0.1767], ["C", 0.8333, 0.6667, 0.1767], ["C", 0.8333, 0.1667, 0.1767], ["Si", 1.0, 0.5, 0.2176], ["Si", 0.1667, 0.8333, 0.2176], ["Si", 0.0, 0.0, 0.2176], ["Si", 0.1667, 0.3333, 0.2176], ["Si", 0.3333, 0.6667, 0.2176], ["Si", 0.3333, 0.1667, 0.2176], ["Si", 0.5, 0.5, 0.2176], ["Si", 0.6667, 0.8333, 0.2176], ["Si", 0.5, 1.0, 0.2176], ["Si", 0.6667, 0.3333, 0.2176], ["Si", 0.8333, 0.6667, 0.2176], ["Si", 0.8333, 0.1667, 0.2176], ["C", 0.1667, 0.6667, 0.2312], ["C", 0.3333, 0.0, 0.2312], ["C", 0.1667, 0.1667, 0.2312], ["C", 0.3333, 0.5, 0.2312], ["C", 0.5, 0.8333, 0.2312], ["C", 0.5, 0.3333, 0.2312], ["C", 0.6667, 0.6667, 0.2312], ["C", 0.8333, 0.0, 0.2312], ["C", 0.6667, 0.1667, 0.2312], ["C", 0.8333, 0.5, 0.2312], ["C", 0.0, 0.8333, 0.2312], ["C", 0.0, 0.3333, 0.2312], ["H", 0.1667, 0.6667, 0.2543], ["H", 0.3333, 0.0, 0.2543], ["H", 0.1667, 0.1667, 0.2543], ["H", 0.3333, 0.5, 0.2543], ["H", 0.5, 0.8333, 0.2543], ["H", 0.5, 0.3333, 0.2543], ["H", 0.6667, 0.6667, 0.2543], ["H", 0.8333, 0.0, 0.2543], ["H", 0.6667, 0.1667, 0.2543], ["H", 0.8333, 0.5, 0.2543], ["H", 0.0, 0.8333, 0.2543], ["H", 0.0, 0.3333, 0.2543], ["Nb", 0.0896, 0.5941, 0.7298], ["O", 0.8512, 0.483, 0.6726], ["O", 0.9906, 0.6867, 0.7363], ["O", 0.5958, 0.7276, 0.6792], ["Nb", 0.7118, 0.708, 0.9398], ["O", 0.8673, 0.1592, 0.6263], ["O", 0.9342, 0.3376, 0.8048], ["Si", 0.1759, 0.8365, 0.8967], ["Si", 0.2167, 0.0295, 0.7573], ["O", 0.0333, 0.2178, 0.7682], ["O", 0.0397, 0.0018, 0.9636], ["O", 0.0435, 0.8273, 0.8759], ["O", 0.1064, 0.566, 0.6891], ["O", 0.4668, 0.9982, 0.6255], ["O", 0.2913, 0.8426, 0.8724], ["N", 0.7973, 0.8428, 0.9106], ["Si", 0.6807, 0.3898, 0.6646], ["O", 0.97, 0.9687, 0.8333], ["O", 0.5836, 0.4932, 0.7867], ["O", 0.5264, 0.0369, 0.964], ["O", 0.9506, 0.2158, 0.9159], ["O", 0.6613, 0.8487, 0.6279], ["O", 0.3319, 0.4139, 0.6672], ["O", 0.9969, 0.9748, 0.6236], ["O", 0.336, 0.9773, 0.7592], ["O", 0.2742, 0.5854, 0.8441], ["Si", 0.3759, 0.8501, 0.7681], ["O", 0.0205, 0.5245, 0.9638], ["Si", 0.7144, 0.9734, 0.7678], ["O", 0.7814, 0.4585, 0.809], ["O", 0.2056, 0.2524, 0.9194], ["O", 0.3211, 0.9413, 0.6836], ["O", 0.699, 0.9954, 0.8796], ["Si", 0.0116, 0.8436, 0.6383], ["Si", 0.2576, 0.2421, 0.6569], ["O", 0.9458, 0.2978, 0.6732], ["Si", 0.1991, 0.9879, 0.6898], ["O", 0.6254, 0.5153, 0.8445], ["Si", 0.1036, 0.3146, 0.9315], ["O", 0.1373, 0.7045, 0.9185], ["O", 0.7994, 0.3207, 0.8559], ["Nb", 0.296, 0.1821, 0.8964], ["N", 0.6344, 0.2972, 0.6329], ["Nb", 0.936, 0.8503, 0.7382], ["O", 0.2054, 0.2959, 0.8144], ["O", 0.9802, 0.4163, 0.749], ["O", 0.1314, 0.3161, 0.9655], ["Nb", 0.807, 0.1978, 0.8884], ["O", 0.8092, 0.9249, 0.7468], ["O", 0.6681, 0.3236, 0.9651], ["Nb", 0.557, 0.5016, 0.8825], ["Nb", 0.4958, 0.0767, 0.6631], ["Nb", 0.2235, 0.7439, 0.8346], ["N", 0.2259, 0.9939, 0.9163], ["Si", 0.0905, 0.9404, 0.8486], ["O", 0.0284, 0.5779, 0.834], ["Si", 0.6703, 0.1835, 0.9508], ["O", 0.8464, 0.6942, 0.9647], ["O", 0.0191, 0.4971, 0.6304], ["N", 0.6878, 0.2037, 0.9148], ["N", 0.527, 0.5177, 0.7232], ["O", 0.3041, 0.1577, 0.68], ["Nb", 0.4512, 0.4244, 0.7565], ["O", 0.8639, 0.6973, 0.6278], ["Si", 0.6886, 0.8378, 0.884], ["Si", 0.9332, 0.1555, 0.6579], ["O", 0.5432, 0.8954, 0.7594], ["Si", 0.8069, 0.8629, 0.8224], ["O", 0.1767, 0.8553, 0.9668], ["O", 0.2944, 0.4515, 0.7667], ["O", 0.3405, 0.6463, 0.6278], ["O", 0.5295, 0.5346, 0.9617], ["O", 0.5842, 0.9697, 0.6716], ["Si", 0.7009, 0.5495, 0.8129], ["O", 0.6703, 0.8312, 0.9643], ["N", 0.331, 0.7907, 0.8015], ["O", 0.0524, 0.8818, 0.6716], ["O", 0.3404, 0.3878, 0.8742], ["O", 0.2095, 0.102, 0.8607], ["N", 0.2896, 0.2096, 0.7637], ["O", 0.0262, 0.3016, 0.8633], ["O", 0.7065, 0.803, 0.8502], ["O", 0.6313, 0.5066, 0.6717], ["O", 0.6908, 0.5523, 0.9102], ["Si", 0.9246, 0.282, 0.7724], ["O", 0.8107, 0.1795, 0.9653], ["Si", 0.6654, 0.8799, 0.6624], ["O", 0.3132, 0.1936, 0.6275], ["O", 0.0569, 0.9246, 0.7726], ["Si", 0.1951, 0.2833, 0.7802], ["O", 0.7699, 0.1458, 0.7635], ["O", 0.6023, 0.2452, 0.6859], ["O", 0.1614, 0.8851, 0.8251], ["O", 0.0876, 0.168, 0.6619], ["O", 0.4927, 0.2958, 0.8935], ["Nb", 0.2039, 0.3935, 0.8493], ["Si", 0.9849, 0.4609, 0.6649], ["O", 0.4929, 0.5168, 0.6237], ["Si", 0.3474, 0.5028, 0.6377], ["O", 0.7502, 0.9417, 0.8001], ["Si", 0.1602, 0.6048, 0.9421], ["O", 0.8002, 0.7255, 0.7095], ["O", 0.8289, 0.9972, 0.672], ["O", 0.2728, 0.7185, 0.7439], ["O", 0.54, 0.673, 0.8905], ["O", 0.3062, 0.6752, 0.9624], ["N", 0.1304, 0.9831, 0.7227], ["O", 0.7986, 0.7217, 0.8063], ["Si", 0.6378, 0.6179, 0.6962], ["O", 0.3211, 0.1495, 0.9649], ["Si", 0.8862, 0.421, 0.8287], ["Si", 0.1854, 0.9984, 0.9521], ["O", 0.1634, 0.4811, 0.9216], ["O", 0.1502, 0.8376, 0.6249], ["O", 0.1977, 0.367, 0.6231]]}, "structure_after_r2scan": {"lattice_angstrom": [[9.228, 5.328, 0.0], [-9.228, 5.328, 0.0], [0.0, 0.0, 46.289]], "sites_fractional": [["Si", 0.0008, 0.4977, 0.5951], ["Si", 0.1663, 0.8341, 0.5904], ["Si", 0.9973, 0.9957, 0.5891], ["Si", 0.1688, 0.3374, 0.5885], ["Si", 0.3346, 0.6653, 0.5921], ["Si", 0.328, 0.1722, 0.594], ["Si", 0.502, 0.5023, 0.5895], ["Si", 0.6653, 0.8348, 0.593], ["Si", 0.4962, 0.9992, 0.5905], ["Si", 0.6595, 0.3238, 0.5966], ["Si", 0.836, 0.6681, 0.5925], ["Si", 0.8366, 0.1636, 0.5918], ["C", 0.1665, 0.6648, 0.58], ["C", 0.3311, 0.0048, 0.5787], ["C", 0.1638, 0.1666, 0.578], ["C", 0.3358, 0.503, 0.576], ["C", 0.4986, 0.8325, 0.5788], ["C", 0.4991, 0.3319, 0.5796], ["C", 0.6702, 0.67, 0.5791], ["C", 0.831, 0.9971, 0.5778], ["C", 0.6678, 0.1651, 0.5797], ["C", 0.8309, 0.4958, 0.582], ["C", 0.9994, 0.8303, 0.5763], ["C", 0.999, 0.3344, 0.5786], ["Si", 0.1663, 0.6656, 0.5381], ["Si", 0.3327, 0.0017, 0.5377], ["Si", 0.1668, 0.1665, 0.5372], ["Si", 0.3339, 0.5011, 0.5364], ["Si", 0.4998, 0.8327, 0.5377], ["Si", 0.4998, 0.3322, 0.5382], ["Si", 0.668, 0.6679, 0.5378], ["Si", 0.8321, 0.999, 0.5373], ["Si", 0.6672, 0.1669, 0.5383], ["Si", 0.8326, 0.4986, 0.5391], ["Si", 0.9995, 0.8322, 0.5367], ["Si", 0.9993, 0.3339, 0.5376], ["C", 0.1667, 0.5, 0.5241], ["C", 0.3333, 0.8333, 0.5241], ["C", 0.1667, 1.0, 0.5241], ["C", 0.3333, 0.3333, 0.5241], ["C", 0.5, 0.6667, 0.5241], ["C", 0.5, 0.1667, 0.5241], ["C", 0.6667, 0.5, 0.5241], ["C", 0.8333, 0.8333, 0.5241], ["C", 0.6667, 1.0, 0.5241], ["C", 0.8333, 0.3333, 0.5241], ["C", 0.0, 0.6667, 0.5241], ["C", 0.0, 0.1667, 0.5241], ["Si", 0.1667, 0.5, 0.4832], ["Si", 0.3333, 0.8333, 0.4832], ["Si", 0.1667, 1.0, 0.4832], ["Si", 0.3333, 0.3333, 0.4832], ["Si", 0.5, 0.6667, 0.4832], ["Si", 0.5, 0.1667, 0.4832], ["Si", 0.6667, 0.5, 0.4832], ["Si", 0.8333, 0.8333, 0.4832], ["Si", 0.6667, 1.0, 0.4832], ["Si", 0.8333, 0.3333, 0.4832], ["Si", 0.0, 0.6667, 0.4832], ["Si", 0.0, 0.1667, 0.4832], ["C", 0.1667, 0.6667, 0.4696], ["C", 0.3333, 0.0, 0.4696], ["C", 0.1667, 0.1667, 0.4696], ["C", 0.3333, 0.5, 0.4696], ["C", 0.5, 0.8333, 0.4696], ["C", 0.5, 0.3333, 0.4696], ["C", 0.6667, 0.6667, 0.4696], ["C", 0.8333, 0.0, 0.4696], ["C", 0.6667, 0.1667, 0.4696], ["C", 0.8333, 0.5, 0.4696], ["C", 0.0, 0.8333, 0.4696], ["C", 0.0, 0.3333, 0.4696], ["Si", 0.1667, 0.6667, 0.4288], ["Si", 0.3333, 0.0, 0.4288], ["Si", 0.1667, 0.1667, 0.4288], ["Si", 0.3333, 0.5, 0.4288], ["Si", 0.5, 0.8333, 0.4288], ["Si", 0.5, 0.3333, 0.4288], ["Si", 0.6667, 0.6667, 0.4288], ["Si", 0.8333, 0.0, 0.4288], ["Si", 0.6667, 0.1667, 0.4288], ["Si", 0.8333, 0.5, 0.4288], ["Si", 0.0, 0.8333, 0.4288], ["Si", 0.0, 0.3333, 0.4288], ["C", 1.0, 0.5, 0.4154], ["C", 0.1667, 0.8333, 0.4154], ["C", 0.0, 0.0, 0.4154], ["C", 0.1667, 0.3333, 0.4154], ["C", 0.3333, 0.6667, 0.4154], ["C", 0.3333, 0.1667, 0.4154], ["C", 0.5, 0.5, 0.4154], ["C", 0.6667, 0.8333, 0.4154], ["C", 0.5, 1.0, 0.4154], ["C", 0.6667, 0.3333, 0.4154], ["C", 0.8333, 0.6667, 0.4154], ["C", 0.8333, 0.1667, 0.4154], ["Si", 1.0, 0.5, 0.3744], ["Si", 0.1667, 0.8333, 0.3744], ["Si", 0.0, 0.0, 0.3744], ["Si", 0.1667, 0.3333, 0.3744], ["Si", 0.3333, 0.6667, 0.3744], ["Si", 0.3333, 0.1667, 0.3744], ["Si", 0.5, 0.5, 0.3744], ["Si", 0.6667, 0.8333, 0.3744], ["Si", 0.5, 1.0, 0.3744], ["Si", 0.6667, 0.3333, 0.3744], ["Si", 0.8333, 0.6667, 0.3744], ["Si", 0.8333, 0.1667, 0.3744], ["C", 0.1667, 0.6667, 0.3608], ["C", 0.3333, 0.0, 0.3608], ["C", 0.1667, 0.1667, 0.3608], ["C", 0.3333, 0.5, 0.3608], ["C", 0.5, 0.8333, 0.3608], ["C", 0.5, 0.3333, 0.3608], ["C", 0.6667, 0.6667, 0.3608], ["C", 0.8333, 0.0, 0.3608], ["C", 0.6667, 0.1667, 0.3608], ["C", 0.8333, 0.5, 0.3608], ["C", 0.0, 0.8333, 0.3608], ["C", 0.0, 0.3333, 0.3608], ["H", 0.1667, 0.6667, 0.3377], ["H", 0.3333, 0.0, 0.3377], ["H", 0.1667, 0.1667, 0.3377], ["H", 0.3333, 0.5, 0.3377], ["H", 0.5, 0.8333, 0.3377], ["H", 0.5, 0.3333, 0.3377], ["H", 0.6667, 0.6667, 0.3377], ["H", 0.8333, 0.0, 0.3377], ["H", 0.6667, 0.1667, 0.3377], ["H", 0.8333, 0.5, 0.3377], ["H", 0.0, 0.8333, 0.3377], ["H", 0.0, 0.3333, 0.3377], ["Si", 0.0012, 0.5012, 0.0002], ["Si", 0.1681, 0.8334, 0.0027], ["Si", 0.0052, 0.9989, 0.9994], ["Si", 0.1605, 0.328, 0.0004], ["Si", 0.3283, 0.6657, 0.9983], ["Si", 0.3338, 0.1655, 0.0004], ["Si", 0.5036, 0.5042, 0.9971], ["Si", 0.6669, 0.832, 0.9996], ["Si", 0.503, 0.0036, 0.9999], ["Si", 0.6665, 0.3321, 0.0002], ["Si", 0.8357, 0.6689, 0.001], ["Si", 0.8308, 0.1679, 0.0008], ["C", 0.1665, 0.6662, 0.0143], ["C", 0.3363, 0.001, 0.0145], ["C", 0.1676, 0.1664, 0.0139], ["C", 0.3321, 0.4991, 0.0111], ["C", 0.4982, 0.8322, 0.0118], ["C", 0.5, 0.3351, 0.012], ["C", 0.6673, 0.6668, 0.0139], ["C", 0.8363, 0.0009, 0.012], ["C", 0.6661, 0.1671, 0.0152], ["C", 0.8336, 0.5001, 0.0129], ["C", 0.0009, 0.8334, 0.0147], ["C", 0.9984, 0.3338, 0.014], ["Si", 0.1668, 0.6663, 0.0546], ["Si", 0.3346, 0.0005, 0.0547], ["Si", 0.1667, 0.1664, 0.0544], ["Si", 0.3335, 0.5, 0.0532], ["Si", 0.4992, 0.8328, 0.0536], ["Si", 0.4997, 0.3338, 0.0536], ["Si", 0.6664, 0.6663, 0.0542], ["Si", 0.8343, 0.0, 0.0537], ["Si", 0.6662, 0.1666, 0.0549], ["Si", 0.8333, 0.4997, 0.0541], ["Si", 0.9997, 0.8335, 0.0548], ["Si", 0.9994, 0.3334, 0.0544], ["C", 0.1667, 0.5, 0.0679], ["C", 0.3333, 0.8333, 0.0679], ["C", 0.1667, 1.0, 0.0679], ["C", 0.3333, 0.3333, 0.0679], ["C", 0.5, 0.6667, 0.0679], ["C", 0.5, 0.1667, 0.0679], ["C", 0.6667, 0.5, 0.0679], ["C", 0.8333, 0.8333, 0.0679], ["C", 0.6667, 1.0, 0.0679], ["C", 0.8333, 0.3333, 0.0679], ["C", 0.0, 0.6667, 0.0679], ["C", 0.0, 0.1667, 0.0679], ["Si", 0.1667, 0.5, 0.1088], ["Si", 0.3333, 0.8333, 0.1088], ["Si", 0.1667, 1.0, 0.1088], ["Si", 0.3333, 0.3333, 0.1088], ["Si", 0.5, 0.6667, 0.1088], ["Si", 0.5, 0.1667, 0.1088], ["Si", 0.6667, 0.5, 0.1088], ["Si", 0.8333, 0.8333, 0.1088], ["Si", 0.6667, 1.0, 0.1088], ["Si", 0.8333, 0.3333, 0.1088], ["Si", 0.0, 0.6667, 0.1088], ["Si", 0.0, 0.1667, 0.1088], ["C", 0.1667, 0.6667, 0.1224], ["C", 0.3333, 0.0, 0.1224], ["C", 0.1667, 0.1667, 0.1224], ["C", 0.3333, 0.5, 0.1224], ["C", 0.5, 0.8333, 0.1224], ["C", 0.5, 0.3333, 0.1224], ["C", 0.6667, 0.6667, 0.1224], ["C", 0.8333, 0.0, 0.1224], ["C", 0.6667, 0.1667, 0.1224], ["C", 0.8333, 0.5, 0.1224], ["C", 0.0, 0.8333, 0.1224], ["C", 0.0, 0.3333, 0.1224], ["Si", 0.1667, 0.6667, 0.1632], ["Si", 0.3333, 0.0, 0.1632], ["Si", 0.1667, 0.1667, 0.1632], ["Si", 0.3333, 0.5, 0.1632], ["Si", 0.5, 0.8333, 0.1632], ["Si", 0.5, 0.3333, 0.1632], ["Si", 0.6667, 0.6667, 0.1632], ["Si", 0.8333, 0.0, 0.1632], ["Si", 0.6667, 0.1667, 0.1632], ["Si", 0.8333, 0.5, 0.1632], ["Si", 0.0, 0.8333, 0.1632], ["Si", 0.0, 0.3333, 0.1632], ["C", 1.0, 0.5, 0.1767], ["C", 0.1667, 0.8333, 0.1767], ["C", 0.0, 0.0, 0.1767], ["C", 0.1667, 0.3333, 0.1767], ["C", 0.3333, 0.6667, 0.1767], ["C", 0.3333, 0.1667, 0.1767], ["C", 0.5, 0.5, 0.1767], ["C", 0.6667, 0.8333, 0.1767], ["C", 0.5, 1.0, 0.1767], ["C", 0.6667, 0.3333, 0.1767], ["C", 0.8333, 0.6667, 0.1767], ["C", 0.8333, 0.1667, 0.1767], ["Si", 1.0, 0.5, 0.2176], ["Si", 0.1667, 0.8333, 0.2176], ["Si", 0.0, 0.0, 0.2176], ["Si", 0.1667, 0.3333, 0.2176], ["Si", 0.3333, 0.6667, 0.2176], ["Si", 0.3333, 0.1667, 0.2176], ["Si", 0.5, 0.5, 0.2176], ["Si", 0.6667, 0.8333, 0.2176], ["Si", 0.5, 1.0, 0.2176], ["Si", 0.6667, 0.3333, 0.2176], ["Si", 0.8333, 0.6667, 0.2176], ["Si", 0.8333, 0.1667, 0.2176], ["C", 0.1667, 0.6667, 0.2312], ["C", 0.3333, 0.0, 0.2312], ["C", 0.1667, 0.1667, 0.2312], ["C", 0.3333, 0.5, 0.2312], ["C", 0.5, 0.8333, 0.2312], ["C", 0.5, 0.3333, 0.2312], ["C", 0.6667, 0.6667, 0.2312], ["C", 0.8333, 0.0, 0.2312], ["C", 0.6667, 0.1667, 0.2312], ["C", 0.8333, 0.5, 0.2312], ["C", 0.0, 0.8333, 0.2312], ["C", 0.0, 0.3333, 0.2312], ["H", 0.1667, 0.6667, 0.2543], ["H", 0.3333, 0.0, 0.2543], ["H", 0.1667, 0.1667, 0.2543], ["H", 0.3333, 0.5, 0.2543], ["H", 0.5, 0.8333, 0.2543], ["H", 0.5, 0.3333, 0.2543], ["H", 0.6667, 0.6667, 0.2543], ["H", 0.8333, 0.0, 0.2543], ["H", 0.6667, 0.1667, 0.2543], ["H", 0.8333, 0.5, 0.2543], ["H", 0.0, 0.8333, 0.2543], ["H", 0.0, 0.3333, 0.2543], ["Nb", 0.0749, 0.5589, 0.7314], ["O", 0.8437, 0.477, 0.6732], ["O", 0.9692, 0.6421, 0.7415], ["O", 0.6005, 0.7229, 0.6811], ["Nb", 0.7061, 0.6925, 0.9414], ["O", 0.8558, 0.1543, 0.6266], ["O", 0.9286, 0.3006, 0.8043], ["Si", 0.1657, 0.8147, 0.8975], ["Si", 0.2163, 0.9965, 0.758], ["O", 0.03, 0.1807, 0.7679], ["O", 0.0362, 0.9925, 0.964], ["O", 0.0308, 0.7993, 0.877], ["O", 0.0962, 0.5516, 0.6903], ["O", 0.472, 0.9884, 0.6252], ["O", 0.2786, 0.8152, 0.8732], ["N", 0.7902, 0.8196, 0.9112], ["Si", 0.674, 0.3818, 0.6645], ["O", 0.9542, 0.9323, 0.8344], ["O", 0.5648, 0.4518, 0.7887], ["O", 0.5251, 0.0294, 0.9646], ["O", 0.9437, 0.1897, 0.9171], ["O", 0.6585, 0.8409, 0.6285], ["O", 0.3266, 0.4139, 0.6679], ["O", 0.9937, 0.9727, 0.6239], ["O", 0.3334, 0.9419, 0.7609], ["O", 0.2629, 0.5553, 0.8469], ["Si", 0.3674, 0.8117, 0.7699], ["O", 0.0163, 0.5116, 0.9648], ["Si", 0.7035, 0.9304, 0.7689], ["O", 0.772, 0.4201, 0.8079], ["O", 0.203, 0.236, 0.9197], ["O", 0.322, 0.9524, 0.6803], ["O", 0.6843, 0.9626, 0.8803], ["Si", 0.0093, 0.842, 0.6384], ["Si", 0.2512, 0.2401, 0.6586], ["O", 0.9294, 0.2878, 0.6739], ["Si", 0.1934, 0.9847, 0.6901], ["O", 0.6267, 0.4776, 0.846], ["Si", 0.0971, 0.2945, 0.932], ["O", 0.1282, 0.6858, 0.9198], ["O", 0.7954, 0.2854, 0.8552], ["Nb", 0.2865, 0.1608, 0.896], ["N", 0.6341, 0.2892, 0.6331], ["Nb", 0.934, 0.8146, 0.7398], ["O", 0.2024, 0.2676, 0.8137], ["O", 0.971, 0.3756, 0.7486], ["O", 0.1255, 0.2999, 0.966], ["Nb", 0.8009, 0.167, 0.8887], ["O", 0.7991, 0.8791, 0.7492], ["O", 0.6668, 0.3148, 0.965], ["Nb", 0.5584, 0.4764, 0.884], ["Nb", 0.5031, 0.0715, 0.662], ["Nb", 0.2119, 0.7108, 0.8358], ["N", 0.2154, 0.9743, 0.9165], ["Si", 0.0789, 0.9087, 0.8491], ["O", 0.018, 0.5416, 0.834], ["Si", 0.6692, 0.174, 0.9511], ["O", 0.8439, 0.6828, 0.9655], ["O", 0.0143, 0.492, 0.631], ["N", 0.6873, 0.1834, 0.9149], ["N", 0.5389, 0.5144, 0.7255], ["O", 0.2799, 0.16, 0.6854], ["Nb", 0.4497, 0.3964, 0.7556], ["O", 0.8624, 0.6946, 0.6282], ["Si", 0.6771, 0.8072, 0.8849], ["Si", 0.9239, 0.1504, 0.6577], ["O", 0.5323, 0.8522, 0.7607], ["Si", 0.7918, 0.8225, 0.8236], ["O", 0.1736, 0.8461, 0.9675], ["O", 0.2903, 0.4171, 0.7655], ["O", 0.3396, 0.6442, 0.6283], ["O", 0.5247, 0.5243, 0.9622], ["O", 0.5791, 0.9566, 0.6731], ["Si", 0.6903, 0.5096, 0.8135], ["O", 0.6712, 0.8233, 0.9646], ["N", 0.3257, 0.7585, 0.8037], ["O", 0.0475, 0.8821, 0.6716], ["O", 0.3388, 0.3622, 0.873], ["O", 0.2015, 0.0706, 0.8604], ["N", 0.2902, 0.1771, 0.7639], ["O", 0.0252, 0.2653, 0.8647], ["O", 0.6923, 0.7627, 0.8516], ["O", 0.6194, 0.4935, 0.672], ["O", 0.6921, 0.5315, 0.9113], ["Si", 0.9184, 0.2409, 0.7721], ["O", 0.8096, 0.1732, 0.9659], ["Si", 0.664, 0.8709, 0.663], ["O", 0.3118, 0.1876, 0.6301], ["O", 0.0564, 0.8963, 0.7737], ["Si", 0.1932, 0.2489, 0.7795], ["O", 0.7628, 0.1035, 0.7641], ["O", 0.595, 0.238, 0.6862], ["O", 0.1441, 0.8458, 0.8258], ["O", 0.0807, 0.171, 0.6608], ["O", 0.4849, 0.2725, 0.8967], ["Nb", 0.1989, 0.3633, 0.8488], ["Si", 0.9759, 0.453, 0.6653], ["O", 0.4902, 0.5127, 0.6244], ["Si", 0.3444, 0.4995, 0.6378], ["O", 0.7326, 0.9007, 0.8018], ["Si", 0.1539, 0.5865, 0.9428], ["O", 0.8087, 0.7067, 0.7082], ["O", 0.8262, 0.9924, 0.6723], ["O", 0.2558, 0.6773, 0.7467], ["O", 0.5316, 0.6423, 0.8929], ["O", 0.3006, 0.6614, 0.9628], ["N", 0.1302, 0.946, 0.724], ["O", 0.7865, 0.6829, 0.8075], ["Si", 0.6408, 0.6089, 0.6969], ["O", 0.316, 0.138, 0.9651], ["Si", 0.8781, 0.3845, 0.8277], ["Si", 0.18, 0.9868, 0.9524], ["O", 0.1538, 0.461, 0.9225], ["O", 0.1486, 0.8365, 0.6255], ["O", 0.1963, 0.3648, 0.6233]]}, "definitions": "The barrier for holes is the channel's valence edge less the insulator's, and that for electrons is the insulator's conduction edge less the channel's. By our own rule, the glass's valence edge passes over one filled level for every 20 anions, which in oxides usually puts it 0.2 to 0.7 eV under the highest, and with nitrogen can put it further. Its conduction edge passes over up to as many empty levels that are spread over fewer than ten atoms.", "run_times": ["r²SCAN and HSE06 on the channel's crystal (8 atoms): 8 s on 16 vCPUs (Intel Xeon).", "melt, quench and vibrations of the glass with PET-MAD, 6 runs (110 atoms): 2,064 to 2,409 s each on 4 vCPUs (AMD EPYC).", "r²SCAN relaxation of the glass in the DFT code, 6 runs (110 atoms): 165 to 883 s each on 16 vCPUs (AMD EPYC, Intel Xeon).", "levels of the glass in the DFT code, once with HSE06 and twice with dielectric-dependent PBE0, 6 runs (110 atoms): 174 to 503 s each on 16 vCPUs (AMD EPYC, Intel Xeon).", "melt and quench of the insulator on the channel with PET-MAD, 10 runs (283 atoms): 642 to 3,056 s each on 16 vCPUs (AMD EPYC, Intel Xeon).", "r²SCAN relaxation of the stack in the DFT code, 10 runs (379 atoms): 185 to 253 s each on 16 vCPUs (AMD EPYC)."]}